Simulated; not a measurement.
{"formula": "Ca4Bi6O13", "space_group": "Amm2", "property": "band gap", "method": {"name": "HSE06, without phonons or spin–orbit coupling, but for the values that name the coupling", "program": "dft", "known_error": "In our tests on 150 semiconductors to which it gave 1 to 4 eV, HSE06 missed the measured gap by 0.3 eV on average, and was up to about 1 eV too narrow in ionic ones."}, "notes": ["Whether the gap is direct is left open, since the calculated cell is nearly 2 copies of a smaller one, whose bands it folds together.", "The change that spin–orbit coupling makes to the gap is from HSE06 made self-consistent with it.", "In our tests on 16 gaps under 4 eV, HSE06 with the coupling was 0.2 eV narrower than measured on average, and it can be 1 eV narrower in an ionic crystal."], "structure": {"cell": {"a": 7.229, "b": 17.473, "c": 5.935}, "sites": [["Ca", "8f", 0.2469, 0.2147, 0], ["Bi", "4c", 0.2723, 0, 0.0707], ["Bi", "4d", 0, 0.1118, 0.5495], ["Bi", "4e", 0.5, 0.1136, 0.558], ["O", "2a", 0, 0, 0.168], ["O", "4d", 0, 0.217, 0.7156], ["O", "4e", 0.5, 0.2203, 0.706], ["O", "8f", 0.2432, 0.1536, 0.3559], ["O", "8f", 0.267, 0.0895, 0.8401]], "relaxed_in": "r²SCAN", "starting_structure": "a calculated one from the Materials Project"}, "values": {"band_gap_eV": 2.9, "gap_type": null, "least_direct_gap_eV": null, "band_gap_with_spin_orbit_eV": 2.79}, "measured": ["Measured: band gap 2.82 eV (powder, diffuse reflectance)."], "ground_state": {"method": "r²SCAN", "program": "dft", "energy_above_hull_meV_per_atom": 4, "band_gap_eV": 2.27, "band_gap_with_spin_orbit_eV": 2.15, "magnetic_order": "none"}, "notes_on_the_results": {"notes": ["The remaining notes are on the crystal's structure and ground state.", "The crystal's relaxation began in space group Cm with 46 atoms in the primitive cell, and ended within 0.03 Å of the higher symmetry of space group Amm2."]}, "run_times": {"this_property": ["HSE06 single point with band energies, 2 runs (23 atoms): 29 s (15 k-points, bands at 2 k-points) and 51 s (36 k-points, bands at 5 k-points) on 16 vCPUs (AMD EPYC).", "HSE06+SOC single point with band energies (23 atoms, 15 k-points, bands at 2 k-points): 3.5 min on 32 vCPUs (AMD EPYC).", "Together these used 2.2 vCPU-hours."]}}